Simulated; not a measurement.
{"formula": "Rb2TlPuO6", "space_group": "I4/mmm", "property": "band gap", "method": {"name": "HSE06, without phonons or spin–orbit coupling", "program": "dft", "known_error": "We have no test on such magnets, and in our tests on four magnetic dioxides of actinides HSE06 missed the measured gap by 0.3 eV on average."}, "notes": ["Whether the gap is direct is judged in the zone of the magnetic cell, which is twice as large as the crystal's primitive cell and folds its bands.", "Spin–orbit coupling, which is left out, splits a partly filled f shell, and may change this gap markedly.", "The remaining notes are on the crystal's structure and ground state.", "A partly filled 5f shell has several states in r²SCAN, and a calculation can end in one that is up to 0.1 eV per atom above the lowest, with another gap and another ranking of the magnetic orders.", "r²SCAN puts the filled 5f levels of plutonium too high and the empty ones too low, so the real gap may be much wider than r²SCAN's, as it was by 1.5 to 2 eV in our tests of three dioxides.", "r²SCAN can choose the wrong magnetic order, or give one to a crystal that really has none."], "caution": "The crystal's structure or ground state is in some doubt; see the notes after the results.", "structure": {"cell": {"a": 6.263, "c": 8.439}, "sites": [["Rb", "4d", 0, 0.5, 0.25], ["Tl", "2a", 0, 0, 0], ["Pu", "2b", 0, 0, 0.5], ["O", "4e", 0, 0, 0.2371], ["O", "8h", 0.285, 0.285, 0]], "relaxed_in": "r²SCAN", "starting_structure": "a calculated one from the Alexandria database"}, "values": {"band_gap_eV": 2.86, "gap_type": "direct", "least_direct_gap_eV": 2.86, "band_gap_with_spin_orbit_eV": null}, "ground_state": {"method": "r²SCAN", "program": "dft", "energy_above_hull_meV_per_atom": 1, "band_gap_eV": 1.62, "band_gap_with_spin_orbit_eV": 1.2, "magnetic_order": "antiferromagnetic"}, "notes_on_the_results": {"notes": ["HSE06 with spin–orbit coupling isn't set up here for magnets. The change that the coupling makes in r²SCAN would leave a gap of 2.44 eV, but what it does to this partly filled shell there needn't hold in HSE06.", "The remaining notes are on the crystal's structure and ground state.", "The ground state's moments on plutonium are the spins alone, without the orbital moments that spin–orbit coupling brings. The real moments on plutonium, and their order, may be quite different, or they may vanish."]}, "run_times": {"this_property": ["HSE06 single point with band energies, 2 runs (20 atoms, 32 k-points, bands at 1 k-point, spin-polarised): 3.2 to 3.9 min each on 16 vCPUs (Intel Xeon).", "PBEsol+U single point, 2 runs (20 atoms, 8 k-points, spin-polarised): 8 to 11 s each on 4 vCPUs (Intel Xeon).", "PBEsol+U search for the lowest filling of the orbitals (20 atoms, 8 k-points, spin-polarised, light settings): 11 s on 4 vCPUs (Intel Xeon).", "Together these used 1.9 vCPU-hours."]}}